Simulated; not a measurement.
{"formula": "Ba2AgSb", "space_group": "Fm-3m", "property": "point defect", "of": {"defect": "Se on Sb's site"}, "method": {"name": "r²SCAN+rVV10 supercell at one k-point, searched from several starting structures in PBEsol, corrected for its size, and set against HSE06's band edges", "program": "VASP 6.6.1, with our DFT code for the band edges and the permittivity, and pydefect 0.10.1 for the correction"}, "notes": ["Charges from +1 to −1 were calculated, in a supercell of 48 atoms whose images lie 11.7 Å apart. There, at one mean-value k-point, away from Γ, VASP relaxed ten defect structures with PBEsol, and then, with r²SCAN+rVV10, the best at each charge that the defect held. A relaxation stops, often at its first step in the second functional, once it is predicted to gain under 4 meV more in the first or 8 meV in the second, and that gain is counted. One that runs out of steps may have up to 50 meV left. The size correction (after Kumagai and Oba) uses a static permittivity of 34.", "Only the nearest neighbours are listed, so longer bonds may be left out."], "caution": "Some of these results are doubtful; see the notes after them.", "values": {"host_band_gap_eV": 0.48, "stable_charges": [1, 0], "transition_levels": [{"charges": "+1/0", "above_valence_band_eV": 0.47, "below_conduction_band_eV": 0.0, "kind": "shallow donor"}], "formation_energy_with_fermi_level_at_valence_band_top_eV": {"+1": 0.64, "0": 1.11}, "formation_energy_with_fermi_level_in_mid_gap_eV": 0.88, "growth_for_these_energies": {"favours_the_defect": "most", "chemical_potentials_from_elements_at_0_K_eV": {"Se": -4.08, "Sb": -2.19}, "in_equilibrium_with": ["the phases into which the crystal would decompose, in its place", "solid Ba₅Sb₃ from the Materials Project", "solid Ba₃Sb₂ from our own calculations", "solid BaSe from the Materials Project"]}}, "structure": {"cell": {"a": 8.259}, "sites": [["Ba", "8c", 0.25, 0.25, 0.25], ["Ag", "4a", 0, 0, 0], ["Sb", "4b", 0.5, 0.5, 0.5]], "relaxed_in": "r²SCAN+rVV10", "starting_structure": "a calculated one from the Alexandria database"}, "ground_state": {"method": "r²SCAN+rVV10", "program": "our DFT code", "energy_above_hull_meV_per_atom": 48, "magnetic_order": "none"}, "notes_on_the_results": {"notes": ["Aligned by the mean electrostatic potential, HSE06's valence-band top lies 0.02 eV below r²SCAN+rVV10's, and its conduction-band bottom 0.09 eV above r²SCAN+rVV10's, whose gap is 0.36 eV with the supercell's settings. These values leave out spin–orbit coupling, which hardly changes the ground state's gap. Unless it is said below, a deep level stays put while those edges move, so its depth changes by that edge's shift.", "The level (+1/0) is shallow: no deeper state of its electron was found by a search that began in PBEsol, and a hydrogen-like model with a calculated band mass of 0.18 free-electron masses binds it by under 0.01 eV.", "At a charge of +1, it has 8 Ba at 3.48 to 3.55 Å and 6 Ag at 4.17 Å, where Sb had 8 Ba at 3.58 Å and 6 Ag at 4.13 Å.", "These energies put the crystal 48 meV per atom above its competing phases of other formulas, so it is taken as level with them, which narrows the chemical potentials' range or fixes them.", "At a charge of −1 the extra electrons spread widely from each of the search's usual starting structures that settled in PBEsol, whose conduction band lies too low. So four distorted starting structures were relaxed again at a k-point where that band lies 0.21 eV higher. None gave a settled structure with those electrons localised in the gap. A DX centre isn't ruled out.", "The remaining notes are on the crystal's structure and ground state.", "In r²SCAN+rVV10, a gap as narrow as this crystal's is often half the real one, or less."], "on_the_method": {"known_error": "Twenty donors' levels were 0.15 eV from measured ones on average, but the seven deeper than 0.1 eV were 0.4 off and the worst 1.4; formation energies were 0.5 eV off for Schottky and Frenkel pairs, nearly all in halides, and a like calculation of neutral oxygen vacancies was 0.8 eV off."}}, "run_times": {"this_property": ["Our DFT code, r²SCAN single point, 2 runs (4 atoms): 5 s (4×4×4 k-mesh) and 6 s (7×7×7 k-mesh) on 4 vCPUs (AMD EPYC).", "Our DFT code, r²SCAN single point with band energies, 4 runs (4 atoms, 6×6×6 k-mesh): from 5 s (bands at 7 k-points) to 8 s (bands at 49 k-points) on 4 vCPUs (AMD EPYC), summing to 26 s.", "Our DFT code, HSE06 single point with band energies (4 atoms, 5×5×5 k-mesh, bands at 5 k-points): 57 s on 16 vCPUs (AMD EPYC).", "Our DFT code, r²SCAN single point with band energies (4 atoms, 5×5×5 k-mesh, bands at 4 k-points): 5 s on 4 vCPUs (Intel Xeon).", "Our DFT code, r²SCAN DFPT Γ-point phonons, permittivity and Born charges with their ground state (4 atoms, 6×6×6 k-mesh, 9×9×9 k-mesh for the density and further k-points of its own for the field's response): 98 s on 4 vCPUs (Intel Xeon).", "pydefect, finite-size charge corrections, 9 runs: 2 s each on 4 vCPUs, summing to 18 s.", "Its runs, timed or not, include those on the perfect crystal, and any on an element, but not those behind its hull of competing phases."]}}